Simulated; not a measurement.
{"formula": "CsFeMo2O8", "space_group": "P-3m1", "property": "band gap", "method": {"name": "HSE06, without phonons or spin–orbit coupling", "program": "dft", "known_error": "In our tests on 44 magnetic insulators of 3d metals, HSE06 missed the measured gap, mostly an edge of absorption, by 0.7 eV on average, and was usually too wide."}, "notes": ["Whether the gap is direct is judged in the zone of the magnetic cell, which is twice as large as the crystal's primitive cell and folds its bands.", "Excitations within a partly filled d shell can absorb light far below this gap.", "The remaining notes are on the crystal's structure and ground state.", "r²SCAN+U can choose the wrong magnetic order, or give one to a crystal that really has none."], "caution": "The crystal's structure or ground state is in some doubt; see the notes after the results.", "values": {"band_gap_eV": 3.87, "gap_type": "indirect, but nearly direct", "least_direct_gap_eV": 3.9, "sizes_of_the_largest_moments_within_atomic_spheres_μB": {"Fe": 4.09}}, "structure": {"cell": {"a": 5.726, "c": 8.026}, "sites": [["Cs", "1a", 0, 0, 0], ["Fe", "1b", 0, 0, 0.5], ["Mo", "2d", "1/3", "2/3", 0.2856], ["O", "2d", "1/3", "2/3", 0.0708], ["O", "6i", 0.1626, 0.8374, 0.3535]], "relaxed_in": "r²SCAN+U (U = 2.5 eV on Fe and 2.7 eV on Mo)", "starting_structure": "a calculated one from the Materials Project"}, "ground_state": {"method": "r²SCAN+U", "program": "dft", "energy_above_hull_meV_per_atom": 0, "band_gap_eV": 2.91, "magnetic_order": "antiferromagnetic", "kind_of_order_is_decided_in_this_method": false}, "notes_on_the_results": {"notes": ["The remaining notes are on the crystal's structure and ground state.", "The magnetic order is undecided, since the lowest states are too close to rank with confidence.", "The gap depends on the order: in r²SCAN+U and on the same k-points, another state, with a net moment of 5.0 μB per formula unit, has a gap that is 0.20 eV narrower."]}, "run_times": {"this_property": ["HSE06 single point with band energies (24 atoms, 30 k-points, bands at 6 k-points, spin-polarised): 1.7 min on 16 vCPUs (AMD EPYC)."]}}